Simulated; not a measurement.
{"formula": "Be4B", "space_group": "P4/nmm", "property": "Seebeck coefficient against doping and temperature", "of": {"carriers": "holes"}, "method": {"name": "Boltzmann equation at a constant relaxation time, on r²SCAN's bands with spin–orbit coupling", "program": "The DFT code and BoltzTraP2 26.3.1", "known_error": "In our tests on six undoped semimetals at 300 K, it had the wrong sign in four, and missed the measured coefficients by 9 to 177 μV/K. In later tests with the DFT code on ScAs and WSi₂, whose bands overlap by over 1 eV, it had the right signs, and missed their small coefficients by up to 7 μV/K. Our only test on a doped crystal whose bands overlap by over 0.1 eV in r²SCAN was Cu₃SbSe₄, which is really a semiconductor, and there it missed measured coefficients by up to 340 μV/K."}, "notes": ["Each mass is that of one parabolic band with as many holes and the same conductivity or Seebeck coefficient. Those are of the holes alone, and count the undoped crystal's own among them. The Seebeck mass is null where no such band was found.", "The values without an axis are for grains of all orientations side by side.", "While one sign of carrier conducts, the coefficient depends on how the relaxation time changes with energy, and not on its length. The second set of values has scattering in proportion to the density of states, which in doped crystals missed measurements by more, nearly always falling short, and sometimes had the wrong sign. Among undoped semimetals it had the measured sign in CoSi, NbP, NbAs, TaAs and ScAs, but on r²SCAN's bands not in Fe₂VAl.", "Doping only moves the Fermi level in the static crystal's bands, which is crude at 10²¹ per cm³. Phonon drag and polarons are left out, and whether the crystal can be so doped or so heated isn't calculated."], "caution": "Some of these results are doubtful; see the notes after them.", "values": {"seebeck_coefficient_microvolt_per_K": null}, "structure": {"origin_choice": 2, "cell": {"a": 3.349, "c": 6.998}, "sites": [["Be", "2a", 0.75, 0.25, 0], ["Be", "2c", 0.25, 0.25, 0.4809], ["Be", "4f", 0.75, 0.25, 0.3051], ["B", "2c", 0.25, 0.25, 0.1693]], "relaxed_in": "r²SCAN", "starting_structure": "a measured one from the Crystallography Open Database"}, "ground_state": {"method": "r²SCAN", "program": "dft", "energy_above_hull_meV_per_atom": 16, "magnetic_order": "none"}, "notes_on_the_results": {"notes": ["The interpolation misses further points by about 20 meV and puts a band edge 149 meV beyond every calculated level, which is more than our check allows. So the figures are only a guide, and aren't counted as this crystal's values.", "The undoped crystal's own electrons and holes change the coefficient by 10 μV/K or more up to 10²¹ per cm³ at 300 K, up to 10²¹ at 600 K and up to 10²¹ at 900 K, and the second set's often at heavier doping and lower temperature too. Those values hang on the overlap, and on giving electrons and holes the same relaxation time. r²SCAN can close a real gap.", "The bands have an overlap of 6.27 eV, against an overlap of 6.13 eV without spin–orbit coupling. A narrow gap or an overlap can change much with the method, and these results with it.", "Within 0.3 eV of their top, the valence bands have maxima at Z (one valley), at a point near k = (0.3, 0, 0.5) (4 valleys, 0.10 eV lower) and at a point near k = (0.5, 0, 0.32) (4 valleys, 0.23 eV lower). Here k is in the reciprocal axes of the conventional cell. Valleys with a barrier of under 15 meV between them count as one.", "BoltzTraP2 interpolated the bands from 815 k-points that symmetry leaves distinct, and misses further points in and around the overlap by about 20 meV.", "If the real crystal has a gap, even HSE06 may leave it too narrow or closed, since the structure was relaxed without one, which can move the bonds that set it.", "The undoped values hang on the overlap, and the coefficient above all on the assumption that electrons and holes have the same relaxation time. At 600 and 900 K the two sets disagree even in its sign, so the bands alone don't settle it.", "The highest power factor is sought among the dopings of 10¹⁷ to 10²¹ per cm³ that give the coefficient the carriers' own sign, and leave the Fermi level within 0.5 eV of the overlap. At 300, 600 and 900 K it is still rising at one of those limits. At 300, 600 and 900 K its coefficient is under 100 μV/K in size, so the carriers' own conduction of heat would leave a poor thermoelectric."]}, "run_times": {"this_property": ["r²SCAN+SOC single point with band energies, 4 runs (10 atoms, 648 k-points): from 7 s (bands at 60 k-points) to 9 s (bands at 256 k-points) on 16 vCPUs (AMD EPYC), summing to 34 s.", "BoltzTraP2, band interpolation and Boltzmann transport (10 atoms, 14 bands, 815 irreducible k-points): 47 s on 4 vCPUs (AMD EPYC).", "BoltzTraP2, band interpolation and search for valleys (10 atoms, 14 bands, 815 irreducible k-points): 34 s on 4 vCPUs (AMD EPYC).", "Together these used 14 vCPU-minutes."]}}